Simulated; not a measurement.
{"formula": "HfZr3Fe4", "space_group": "P4/mmm", "property": "plasma frequency and Fermi velocity", "method": {"name": "r²SCAN", "program": "The DFT code and BoltzTraP2 26.3.1", "known_error": "In our tests on 28 metals, its plasma frequencies missed the measured ones by 13% in the median and were mostly too high, most of all in the magnets Fe and FeSn, at 1.7 and 2.6 times the measured."}, "notes": ["BoltzTraP2 interpolated the bands from 396 irreducible k-points. The sums over the Fermi surface are at 300 K, without spin–orbit coupling. The plasma frequency is Drude's, unscreened. All electrons are taken to have one mean free path λ, which isn't calculated. Correlations that make electrons heavier are left out.", "These are the figures of the magnetic order that is given, and can change much with that order.", "The remaining notes are on the crystal's structure and ground state.", "r²SCAN puts the magnetic metals Cr, Fe and Co too low in energy beside many of their compounds, so one that has been made can seem unstable, most of all where that element is among its competing phases.", "r²SCAN can give a metal moments that are too large, or that the real one lacks, and can choose the wrong order."], "structure": {"cell": {"a": 3.187, "c": 12.565}, "sites": [["Hf", "1a", 0, 0, 0], ["Zr", "1b", 0, 0, 0.5], ["Zr", "2g", 0, 0, 0.2487], ["Fe", "2h", 0.5, 0.5, 0.1232], ["Fe", "2h", 0.5, 0.5, 0.3744]], "relaxed_in": "r²SCAN", "starting_structure": "a calculated one from the Alexandria database"}, "values": {"plasma_frequency_eV": 3.73, "rms_fermi_velocity_1e5_m_per_s": 4.61, "resistivity_times_mean_free_path_1e-16_ohm_m2": 17.4, "lowest_plasma_frequency_eV": 3.22, "highest_plasma_frequency_eV": 3.96, "resistivity_times_mean_free_path_along_best_axis_1e-16_ohm_m2": 15.4, "resistivity_times_mean_free_path_along_worst_axis_1e-16_ohm_m2": 23.8}, "ground_state": {"method": "r²SCAN", "program": "dft", "energy_above_hull_meV_per_atom": 118, "magnetic_order": "antiferromagnetic"}, "notes_on_the_results": {"notes": ["The plasma frequency is 3.96 eV in the ab plane and 3.22 along c, with a root mean square of 3.73. On their own k-mesh, these sums have 0.40 states per eV and atom at the Fermi level.", "The resistivity times λ is 15.4 × 10⁻¹⁶ Ω m² in the ab plane and 23.8 along c, with a harmonic mean of 17.4."]}, "run_times": {"this_property": ["r²SCAN single point with band energies, 5 runs (8 atoms, 768 k-points, spin-polarised): from 27 s (bands at 72 k-points) to 45 s (bands at 320 k-points) on 16 vCPUs (AMD EPYC), summing to 3.0 min.", "BoltzTraP2, band interpolation and Boltzmann transport, 3 runs (8 atoms, 18 bands): from 7 s (72 irreducible k-points) to 8 s (396 irreducible k-points) on 4 vCPUs (AMD EPYC), summing to 22 s.", "Together these used 50 vCPU-minutes."]}}